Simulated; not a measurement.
{"formula": "Y5Mg4Ru", "space_group": "P4/mmm", "property": "magnetic ground state among collinear orders", "method": {"name": "r²SCAN", "program": "dft", "known_error": "On metals with no moment on V to Ni or in an f shell in our tests, it told rightly whether a magnet has a net moment or is an antiferromagnet in 4 of 7, gave moments to 7 of 18 that have no magnetic order, and made weak magnets' moments several times too large. Its competing phases and elements may have used any of our builds. Put on one zero, their energies agreed within 0.13 meV per atom in nine of ten, but about one magnetic run in fifty ended in another state."}, "notes": ["The moments are spins alone, and a site's is that within a sphere whose radius is about 0.4 of its atom's shortest bond.", "A label such as Y1 counts that element's sites, in the structure's order.", "The polarisation is averaged over about 0.1 eV."], "caution": "Some of these results are doubtful; see the notes after them.", "values": {"magnetic_order": "ferromagnetic", "kind_of_order_is_decided_in_this_method": false, "net_moment_μB_per_formula_unit": 0.61, "magnetisation_T": 0.027, "site_moments_μB": {"Y1": 0.1, "Y2": 0.1}, "spin_polarisation_at_fermi_level_percent": 12, "list_of_orders": [{"order": "parallel spins", "energy_meV_per_magnetic_atom": 0}, {"order": "spins opposed in all of the Y1–Y2 pairs at 4.18 Å and all of the Y2–Y2 pairs at 11.82 Å", "energy_meV_per_magnetic_atom": 1.9}, {"order": "spins opposed in all of the Y1–Y2 pairs at 4.18 Å and none of the Y2–Y2 pairs at 11.82 Å", "energy_meV_per_magnetic_atom": 1.9}]}, "structure": {"cell": {"a": 3.584, "c": 20.176}, "sites": [["Y", "1a", 0, 0, 0], ["Y", "2g", 0, 0, 0.2071], ["Y", "2g", 0, 0, 0.4209], ["Mg", "2h", 0.5, 0.5, 0.1035], ["Mg", "2h", 0.5, 0.5, 0.3109], ["Ru", "1d", 0.5, 0.5, 0.5]], "relaxed_in": "r²SCAN", "starting_structure": "a calculated one from the Alexandria database"}, "ground_state": {"method": "r²SCAN", "program": "dft", "energy_above_hull_meV_per_atom": 22}, "notes_on_the_results": {"notes": ["By their coarse meshes of k-points, the list's energies can be several meV off.", "The magnetic order is undecided, since the lowest states are too close to rank with confidence. One of them has opposed spins and no net moment, and the values are for another. DFT often gives a metal weak moments that the real one lacks, so this one's may not be real.", "No state is clearly lower than this one, of those found from 14 collinear starts. The list's distances and energies, per magnetic atom, are from rougher runs with fewer k-points, on the structure relaxed from parallel spins. With the full k-points, and relaxed only where that promised a gain, the best other state lies 1.8 meV per magnetic atom higher. The list leaves out the state without moments, which lies at +3.7. One rougher run, whose opposed spins are slight within the atomic spheres, ended 0.9 meV per magnetic atom above parallel spins, and isn't counted among the other states. The atoms that count as magnetic here are 3/5 of the Y."]}}